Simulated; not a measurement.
{"formula": "KY2CuS4", "space_group": "Cmcm", "property": "Seebeck coefficient against doping and temperature", "of": {"carriers": "holes"}, "method": {"name": "Boltzmann equation at a constant relaxation time, on HSE06's bands with spin–orbit coupling, as our own script fitted them to its levels and r²SCAN's", "program": "The DFT code and BoltzTraP2 26.3.1", "known_error": "In our only tests with gaps over 1 eV in r²SCAN, on three oxides and TiCoSb, whose gaps reach 2.2 eV, it fell short of all 14 measured coefficients, typically by a third."}, "notes": ["BoltzTraP2 interpolated the bands from 127 k-points that symmetry leaves distinct, and misses further points near the edges by about 3 meV.", "Each mass is that of one parabolic band with as many holes and the same conductivity or Seebeck coefficient.", "While one sign of carrier conducts, the coefficient depends on how the relaxation time changes with energy, and not on its length. The second set of values has scattering in proportion to the density of states, which in doped crystals missed measurements by more, nearly always falling short, and sometimes had the wrong sign.", "Doping only moves the Fermi level in the static crystal's bands, which is crude at 10²¹ per cm³. Phonon drag and polarons are left out, and whether the crystal can be so doped or so heated isn't calculated.", "The remaining notes are on the crystal's structure and ground state.", "r²SCAN puts Cu's and Ag's filled d levels too high, so such a compound's gap is typically 0.6 to 1.1 eV too narrow, and can close."], "caution": "Some of these results are doubtful; see the notes after them.", "structure": {"cell": {"a": 3.951, "b": 13.459, "c": 13.687}, "sites": [["K", "4c", 0, 0.1089, 0.25], ["Y", "8f", 0, 0.3655, 0.0627], ["Cu", "4c", 0, 0.8371, 0.25], ["S", "4a", 0, 0, 0], ["S", "4c", 0, 0.4304, 0.25], ["S", "8f", 0, 0.2631, 0.6117]], "relaxed_in": "r²SCAN", "starting_structure": "a measured one from the Crystallography Open Database"}, "values": {"net_doping_per_cm3": [1e+18, 1e+19, 1e+20, 1e+21], "seebeck_coefficient_microvolt_per_K": {"300 K": [500, 305, 135, 70], "600 K": [637, 440, 255, 132], "900 K": [727, 529, 337, 175]}, "seebeck_coefficient_with_scattering_by_density_of_states_microvolt_per_K": {"300 K": [430, 237, 67, -24], "600 K": [537, 339, 150, 26], "900 K": [616, 418, 225, 83]}, "seebeck_coefficient_by_axis_microvolt_per_K": {"a": {"300 K": [495, 300, 134, 81], "600 K": [643, 447, 264, 145], "900 K": [739, 541, 349, 186]}, "b": {"300 K": [483, 287, 106, 47], "600 K": [587, 390, 202, 73], "900 K": [660, 462, 268, 105]}, "c": {"300 K": [522, 327, 149, 38], "600 K": [629, 432, 241, 93], "900 K": [699, 501, 307, 138]}}, "conductivity_over_relaxation_time_1e18_per_ohm_m_s": {"300 K": [0.034, 0.33, 2.9, 14], "600 K": [0.021, 0.21, 2.0, 13], "900 K": [0.016, 0.16, 1.5, 12]}, "conductivity_over_relaxation_time_by_axis_1e18_per_ohm_m_s": {"a": {"300 K": [0.071, 0.7, 5.9, 31], "600 K": [0.046, 0.45, 4.2, 30], "900 K": [0.035, 0.35, 3.4, 29]}, "b": {"300 K": [0.0082, 0.08, 0.63, 1.7], "600 K": [0.004, 0.04, 0.34, 1.5], "900 K": [0.0022, 0.022, 0.2, 1.2]}, "c": {"300 K": [0.021, 0.21, 2.1, 9.7], "600 K": [0.015, 0.15, 1.4, 7.9], "900 K": [0.0098, 0.098, 0.93, 6.6]}}, "fermi_level_below_the_valence_band_top_eV": {"300 K": [-0.09, -0.02, 0.06, 0.19], "600 K": [-0.25, -0.13, 0.0, 0.16], "900 K": [-0.45, -0.27, -0.09, 0.12]}, "conductivity_mass_in_electron_masses": {"300 K": [0.84, 0.85, 0.99, 2.0], "600 K": [1.3, 1.3, 1.4, 2.2], "900 K": [1.8, 1.8, 1.9, 2.3]}, "seebeck_mass_in_electron_masses": {"300 K": [1.0, 1.1, 1.1, 2.4], "600 K": [1.5, 1.5, 1.6, 2.5], "900 K": [2.0, 2.0, 2.1, 2.6]}, "highest_power_factor_over_relaxation_time_1e10_W_per_m_K2_s": {"300 K": 6.9, "600 K": 23, "900 K": 37}, "doping_at_that_power_factor_per_cm3": {"300 K": 1e+21, "600 K": 1e+21, "900 K": 1e+21}, "seebeck_coefficient_at_that_power_factor_microvolt_per_K": {"300 K": 70, "600 K": 132, "900 K": 175}, "with_a_coefficient_of_at_least_100_microvolt_per_K": {"highest_power_factor_over_relaxation_time_1e10_W_per_m_K2_s": {"300 K": 5.2}, "doping_at_that_power_factor_per_cm3": {"300 K": 1e+20}, "seebeck_coefficient_at_that_power_factor_microvolt_per_K": {"300 K": 137}}, "gap_of_these_bands_eV": 1.94}, "ground_state": {"method": "r²SCAN", "program": "dft", "energy_above_hull_meV_per_atom": 0, "magnetic_order": "none"}, "notes_on_the_results": {"notes": ["The bands are r²SCAN's, corrected by a fit to HSE06's own levels at 48 k-points. Near the edges the fit misses a point that is left out of it by about 11 meV, on average.", "The bands have a gap of 1.94 eV, against a gap of 1.18 eV in r²SCAN with spin–orbit coupling.", "Within 0.3 eV of their top, the valence bands have maxima at Γ (one valley), at Γ (one valley, 0.15 eV lower), at Γ (one valley, 0.17 eV lower) and at the zone-boundary point k = (0, 1, 0.5) (one valley, 0.24 eV lower). Here k is in the reciprocal axes of the conventional cell. Near the valence band's top the fit misses one of HSE06's own levels by 34 meV, so a valley there may be only the fit's, and the holes' masses and coefficients may be well off. Valleys with a barrier of under 15 meV between them count as one.", "The values without an axis are for grains of all orientations side by side. It can conduct under 5% as well along b as it does at best, so the coefficient there is of little use.", "The highest power factor is sought among the dopings of 10¹⁷ to 10²¹ per cm³ that give the coefficient the carriers' own sign, and leave the Fermi level within 0.5 eV of the gap. At 300, 600 and 900 K it is still rising at one of those limits. At 300 K its coefficient is under 100 μV/K in size, so the carriers' own conduction of heat would leave a poor thermoelectric."]}, "run_times": {"this_property": ["r²SCAN+SOC single point with band energies, 5 runs (16 atoms, 24 k-points): from 13 s (bands at 5 k-points) to 52 s (bands at 80 k-points) on 16 vCPUs, summing to 2.2 min.", "Gaussian-process model of a hybrid's correction to the bands, 4 runs: 1 to 2 s each on 4 vCPUs (Intel Xeon), summing to 5 s.", "HSE06+SOC single point with band energies, 3 runs (16 atoms, 12 k-points, light settings): from 73 s (bands at 18 k-points) to 3.5 min (bands at 12 k-points) on 32 vCPUs, summing to 6.1 min.", "BoltzTraP2, band interpolation and Boltzmann transport (16 atoms, 9 bands, 127 irreducible k-points): 3 s on 4 vCPUs (Intel Xeon).", "BoltzTraP2, band interpolation and search for valleys (16 atoms, 9 bands, 127 irreducible k-points): 3 s on 4 vCPUs (Intel Xeon).", "Together these used 3.9 vCPU-hours."]}}